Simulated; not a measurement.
{"formula": "V3Pd", "space_group": "Pm-3n", "property": "phonon-limited electrical resistivity", "method": {"name": "An attempt at harmonic phonons and their coupling to each spin's electrons by linear response in PBEsol, without spin–orbit coupling", "program": "dft", "known_error": "It leaves out magnons and disorder of the spins, and in our tests it gave 0.24 to 0.79 times the measured resistivities of seven magnets that are ordered at 300 K, and Fe's current a polarisation of 21%, against 77% measured in a film (arXiv:2412.20531)."}, "notes": ["It's in PBEsol since the DFT code's linear response in r²SCAN doesn't take magnets.", "The remaining notes are on the crystal's structure and ground state.", "r²SCAN can give a metal moments that are too large, or that the real one lacks, and can choose the wrong order."], "caution": "The crystal's structure or ground state is in some doubt; see the notes after the results.", "values": {"resistivity_300K_microohm_cm": null}, "structure": {"cell": {"a": 4.799}, "sites": [["V", "6c", 0.25, 0, 0.5], ["Pd", "2a", 0, 0, 0]], "relaxed_in": "r²SCAN", "starting_structure": "a measured one from the Crystallography Open Database"}, "ground_state": {"method": "r²SCAN", "program": "dft", "energy_above_hull_meV_per_atom": 4, "magnetic_order": "antiferromagnetic"}, "notes_on_the_results": {"notes": ["No value is given. PBEsol loses its moments, so the response would be of another state than the ground state's. Either state may be the real one.", "The remaining notes are on the crystal's structure and ground state.", "Learned potentials relaxed some other structures of this formula and put them higher, and DFT didn't calculate them, so one may still be lower."]}, "run_times": {"this_property": ["PBEsol single point, 2 runs (8 atoms, spin-polarised): 17 s (96 k-points) and 65 s (864 k-points) on 4 vCPUs (AMD EPYC).", "PBEsol relaxation, 2 runs (8 atoms): 23 s (320 k-points, 7 steps) and 37 s (864 k-points, 6 steps) on 4 vCPUs (AMD EPYC).", "Together these used 9.5 vCPU-minutes."]}}